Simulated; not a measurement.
{"formula": "LiAcAsH", "space_group": "P4/nmm", "property": "relaxed structure and formation energy", "method": {"name": "r²SCAN", "program": "dft", "known_error": "On compounds other than oxides and halides in our tests, it missed measured formation enthalpies by 0.06 eV per atom and volumes by 1.6% on average."}, "notes": ["A learned potential took the relaxation's first steps, and DFT finished it. No distortion of lower symmetry was looked for, except any that an order of spins or orbitals brings, so the crystal may be unstable against one.", "The values with spin–orbit coupling rest on a further run, with no atom moved. All the others leave it out.", "The hull is built from a list of measured and predicted phases of these elements, in the same method. Most of those were relaxed by a learned potential and then loosely by DFT, which in a few left the potential's cell as it was.", "The formation energy leaves out zero-point energy, which matters with so much hydrogen.", "The formation energy is relative to bcc Li, fcc Ac, black As (not its usual form) and H₂ molecules.", "Our list of phases has no other structure of this formula, so none was compared.", "Actinium has no stable isotope, so this crystal is radioactive."], "structure": {"origin_choice": 2, "cell": {"a": 4.25, "c": 8.583}, "sites": [["Li", "2a", 0.75, 0.25, 0], ["Ac", "2c", 0.25, 0.25, 0.3295], ["As", "2c", 0.25, 0.25, 0.8144], ["H", "2b", 0.75, 0.25, 0.5]], "relaxed_in": "r²SCAN", "before_relaxation": {"source": "a calculated one from the Alexandria database", "space_group": "P4/nmm", "origin_choice": 2, "cell": {"a": 4.275, "c": 8.42}, "sites": [["Li", "2a", 0.75, 0.25, 0], ["Ac", "2c", 0.25, 0.25, 0.3321], ["As", "2c", 0.25, 0.25, 0.8111], ["H", "2b", 0.75, 0.25, 0.5]]}}, "values": {"formation_energy_eV_per_atom": -1.132, "energy_above_hull_meV_per_atom": 0, "cohesive_energy_eV_per_atom": 3.71, "band_gap_eV": 0.85, "gap_is_direct": false, "least_direct_gap_eV": 0.9, "density_g_per_cm3": 6.64, "volume_Å3_per_atom": 19.38, "magnetic_order": "none", "formation_energy_with_spin_orbit_eV_per_atom": -1.131, "band_gap_with_spin_orbit_eV": 0.83, "least_direct_gap_with_spin_orbit_eV": 0.89, "dimensions_of_bonding": 3, "is_polar": false, "nearest_neighbours_Å": {"Ac–H": 2.58, "Li–As": 2.66}, "neighbours": {"Li": "4 As at 2.66 Å [LiAs₄ tetrahedron]", "Ac": "4 H at 2.58 Å and 4 As at 3.25 Å [1 more As at 4.16 Å]", "As": "4 Li at 2.66 Å and 4 Ac at 3.25 Å", "H": "4 Ac at 2.58 Å"}, "shortest_distances_of_other_pairs_Å": {"Li–Li": 3.0, "Li–Ac": 3.54}, "lowest_mixture_of_other_formulas": [{"formula": "AcAs", "space_group": "Fm-3m", "share_of_atoms": 0.5, "formation_energy_eV_per_atom": -1.782, "structure_is_by_analogy": true}, {"formula": "LiH", "space_group": "Fm-3m", "share_of_atoms": 0.5, "formation_energy_eV_per_atom": -0.468, "structure_is_from": "the Materials Project"}], "energy_above_that_mixture_meV_per_atom": -7}, "notes_on_the_results": {"notes": ["Through its 4 As, Li shares edges with 4 Li and 4 Ac, and corners with 4 Li (Li–As–Li 106°) and 8 Ac. Through its 4 As and 4 H, Ac shares faces with 4 Ac, edges with 4 Li and 4 Ac, and corners with 8 Li and 4 Ac.", "No moments survive from a start with parallel spins.", "The band gap is indirect, from Z to Γ. The least direct gap lies at Z.", "At its size, the gap in r²SCAN is typically 20 to 40% too narrow, by our tests, and can be under half the real one."]}, "run_times": {"relaxation_and_ground_state": ["The learned potential PET-MAD, first guess at the structure, which DFT may not use (8 atoms): 17 s on 4 vCPUs (AMD EPYC).", "r²SCAN single point, 4 runs (8 atoms): from 5 s (64 k-points) to 21 s (64 k-points, spin-polarised) on 4 vCPUs (Intel Xeon), summing to 44 s.", "r²SCAN relaxation (8 atoms, 128 k-points, 7 steps): 63 s on 4 vCPUs (Intel Xeon).", "r²SCAN single point with band energies, 2 runs (8 atoms, 150 k-points): 9 s (bands at 26 k-points) and 12 s (bands at 109 k-points) on 4 vCPUs.", "r²SCAN+SOC single point with band energies (8 atoms, 64 k-points, bands at 11 k-points): 38 s on 4 vCPUs (Intel Xeon).", "Together these used 12 vCPU-minutes."]}}